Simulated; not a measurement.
{"series": "O₂ molecules in amorphous InGaZnO₄", "what_changes": "the rate at which its melt was cooled, of whose effect the cells' later ageing undoes a part", "about": "These values are gathered from the members' own records, and the series may have further members that aren't given here. A pair of members is compared in the methods that have both. The methods disagree on it if two put it in opposite orders, each by more than any stated margin, and it's otherwise too close to tell if one is within that margin. Signs are counted likewise. A percentage is null where the mean size is within the margin. Agreement between methods doesn't show that they're right.", "quantities": [{"quantity": "the mean over sites of the barrier of the lowest hop found at charge 0 (O₂ moves to another place), in eV", "methods_and_checks": ["Plane-wave PAW DFT in our DFT code, in periodic amorphous cells of about 72 metal atoms that a learned potential quenched and r²SCAN relaxed. r²SCAN found the structures, and the hybrids are single points there. DD-PBE0 has 1/ε∞ of exact exchange, and HISS is a double range-separated hybrid. Each site is an O that was chosen beside its cell's widest void. \"HSE06, relaxed\" is no single point, but has each structure converged again in HSE06. At each charge DFT relaxed starting structures about the site. Where a first round of those gave a form of the wanted sort, with an even number of electrons, a learned potential proposed more. The lowest form of that sort was taken, which needn't be the lowest in the cell. Where hops were searched, it then settled, step by step, into any lower minimum that it reaches with its charge kept, either over less than 0.2 eV or, if that minimum is no hop away, by a way no higher than its lowest hop. The film wasn't annealed about it. The two added O stay bonded: as a molecule at 0, a superoxide at −1 and a peroxide at −2. Unlike other even forms, the molecule was relaxed with spin, as a triplet, and has to keep at least 1.4 of its spin of 2 on its own atoms. Two separate added O may lie lower, and so may the charge −4, as two oxide ions. The first starts lay within about 3.5 Å of the chosen O, and were followed wherever they relaxed to. No dispersion correction was added, which would lower a molecule's energy in the film. Its turning and rattling are treated as harmonic vibrations, which is crude in a wide void. A hop moves the defect by over 1.5 Å, or changes which anions are bonded to each other. It keeps its charge all the way, and in r²SCAN has a barrier back of at least 0.15 eV. Ways on which the charge leaves for a band weren't aimed at, and don't count. A hop may only cross the void that it's in, and leaving that can take several times as much, so the lowest doesn't show how mobile it is. It starts beside its cell's widest void, so the barriers to leaving that are probably higher than those between narrower places. Only the triplet's moves to other voids were aimed at, and at most sites only to those in which the molecule has at least 1.6 of its spin. That shuts out narrow voids, and any where it shares its spin with the film's O. A way counts if it keeps 1.4 at every minimum, though it may have less at a saddle. Splitting, or bonding to the film's O as a singlet, may be easier. A hop's barrier is r²SCAN's highest saddle over the start, with no zero-point energy or correction for images. Where it has several, those within 0.1 eV of that one were tested too, and some lower ones, as where its prefactor is large. Its rate adds the waiting time over any of them that lengthens the wait by a quarter or more in some method. An untested one may still be the slowest. A rate is along that one way, and counts no time in any minimum but the start. A hop's end may fall further. A single hop may be undone, so these aren't the activation energies of diffusion. A hop is a site's lowest of its sort in r²SCAN, even where the defect would sooner ionise. A site has no value where none of that sort was converged, and may have none where its search suggests a lower one, so those that have one needn't be typical. Nor has it one in a method in which the hop is shallow, with a filled level at its start or a counted saddle over the conduction edge or within 0.3 eV of it. Of a site's hops that end with the same sort of bonds among anions, only the lowest counts, and none does where a lower way was left unjoined. Two sites that lead to one form and hop count once. The methods share their sites, so they can agree on a difference that is only the sites' scatter. At 14 sites of seven such defects in two compositions, r²SCAN's search was repeated with about twice the starts and paths. Two, of F and Cl in an O's place, found lower starts and hadn't ended. Of the others' 14 lowest barriers, eight stayed within 0.05 eV, and six fell, by 3 to 23%, so a lower hop is often missed. Converged again in cells four times as large, in r²SCAN at the lower cutoff, 13 barriers moved by 0.06 eV (root mean square; 4% of their mean), and one of them by about 20%. Another, which moves 26 atoms, didn't converge there. At the same structures, 94 r²SCAN barriers, none of them O₂'s, differed in VASP by 0.05 eV (root mean square; 4% of their mean), and the oxide ion's by 9%. Against the RPA at the same structures, 131 barriers of F, Cl, N₂ and the oxide ion differed by 8% in r²SCAN, 4% in HSE06, 5% in DD-PBE0 and 14% in HISS (root mean squares, over their mean of 1.3 eV). These defects' prefactors weren't tested, and nor was the harmonic approximation. We know of no measured barrier or rate that is surely this defect's, so these values are unchecked."], "members": [{"member": "cooled at 3 K/ps", "note": "Over 6 of 8 sites, with a standard error of about 0.33. Those that have it needn't be typical. At 6 of them, in some method and with electrons at the conduction edge, the defect may sooner change its charge.", "r²SCAN": 1.59, "HSE06": 1.69, "DD-PBE0": 1.71, "HISS": 1.82, "HSE06, relaxed": 1.69}, {"member": "cooled at 10 K/ps", "note": "Over 6 of 8 sites, with a standard error of about 0.33. Those that have it needn't be typical. At 6 of them, in some method and with electrons at the conduction edge, the defect may sooner change its charge.", "r²SCAN": 1.77, "HSE06": 1.91, "DD-PBE0": 1.91, "HISS": 1.97, "HSE06, relaxed": 1.87}, {"member": "cooled at 270 K/ps", "note": "Over 7 of 8 sites, with a standard error of about 0.57. At 7 of them, in some method and with electrons at the conduction edge, the defect may sooner change its charge.", "r²SCAN": 1.5, "HSE06": 1.6, "DD-PBE0": 1.6, "HISS": 1.64, "HSE06, relaxed": 1.59}], "agreement": {"margin": 0.8, "all methods": {"on_each_member's_sign": {"agree": 3, "disagree": 0}, "on_each_pair's_order": {"agree": 0, "disagree": 0, "too_close_to_tell": 3}}, "HSE06 against r²SCAN": {"on_each_member's_sign": {"agree": 3, "disagree": 0}, "on_each_pair's_order": {"agree": 0, "disagree": 0, "too_close_to_tell": 3}, "mean_difference": 0.113, "mean_absolute_difference_as_percent_of_the_mean_size": 7.0, "mean_absolute_difference_in_changes_between_members_as_percent_of_their_mean_size": null}, "DD-PBE0 against r²SCAN": {"on_each_member's_sign": {"agree": 3, "disagree": 0}, "on_each_pair's_order": {"agree": 0, "disagree": 0, "too_close_to_tell": 3}, "mean_difference": 0.12, "mean_absolute_difference_as_percent_of_the_mean_size": 7.4, "mean_absolute_difference_in_changes_between_members_as_percent_of_their_mean_size": null}, "HISS against r²SCAN": {"on_each_member's_sign": {"agree": 3, "disagree": 0}, "on_each_pair's_order": {"agree": 0, "disagree": 0, "too_close_to_tell": 3}, "mean_difference": 0.19, "mean_absolute_difference_as_percent_of_the_mean_size": 11.7, "mean_absolute_difference_in_changes_between_members_as_percent_of_their_mean_size": null}, "HSE06, relaxed against r²SCAN": {"on_each_member's_sign": {"agree": 3, "disagree": 0}, "on_each_pair's_order": {"agree": 0, "disagree": 0, "too_close_to_tell": 3}, "mean_difference": 0.0967, "mean_absolute_difference_as_percent_of_the_mean_size": 6.0, "mean_absolute_difference_in_changes_between_members_as_percent_of_their_mean_size": null}}}, {"quantity": "the mean over sites of log10 of the rate per second of the lowest hop found at charge 0 (O₂ moves to another place), at 400 °C", "methods_and_checks": ["Plane-wave PAW DFT in our DFT code, in periodic amorphous cells of about 72 metal atoms that a learned potential quenched and r²SCAN relaxed. r²SCAN found the structures, and the hybrids are single points there. DD-PBE0 has 1/ε∞ of exact exchange, and HISS is a double range-separated hybrid. Each site is an O that was chosen beside its cell's widest void. \"HSE06, relaxed\" is no single point, but has each structure converged again in HSE06. At each charge DFT relaxed starting structures about the site. Where a first round of those gave a form of the wanted sort, with an even number of electrons, a learned potential proposed more. The lowest form of that sort was taken, which needn't be the lowest in the cell. Where hops were searched, it then settled, step by step, into any lower minimum that it reaches with its charge kept, either over less than 0.2 eV or, if that minimum is no hop away, by a way no higher than its lowest hop. The film wasn't annealed about it. The two added O stay bonded: as a molecule at 0, a superoxide at −1 and a peroxide at −2. Unlike other even forms, the molecule was relaxed with spin, as a triplet, and has to keep at least 1.4 of its spin of 2 on its own atoms. Two separate added O may lie lower, and so may the charge −4, as two oxide ions. The first starts lay within about 3.5 Å of the chosen O, and were followed wherever they relaxed to. No dispersion correction was added, which would lower a molecule's energy in the film. Its turning and rattling are treated as harmonic vibrations, which is crude in a wide void. A hop moves the defect by over 1.5 Å, or changes which anions are bonded to each other. It keeps its charge all the way, and in r²SCAN has a barrier back of at least 0.15 eV. Ways on which the charge leaves for a band weren't aimed at, and don't count. A hop may only cross the void that it's in, and leaving that can take several times as much, so the lowest doesn't show how mobile it is. It starts beside its cell's widest void, so the barriers to leaving that are probably higher than those between narrower places. Only the triplet's moves to other voids were aimed at, and at most sites only to those in which the molecule has at least 1.6 of its spin. That shuts out narrow voids, and any where it shares its spin with the film's O. A way counts if it keeps 1.4 at every minimum, though it may have less at a saddle. Splitting, or bonding to the film's O as a singlet, may be easier. A hop's barrier is r²SCAN's highest saddle over the start, with no zero-point energy or correction for images. Where it has several, those within 0.1 eV of that one were tested too, and some lower ones, as where its prefactor is large. Its rate adds the waiting time over any of them that lengthens the wait by a quarter or more in some method. An untested one may still be the slowest. A rate is along that one way, and counts no time in any minimum but the start. A hop's end may fall further. A single hop may be undone, so these aren't the activation energies of diffusion. A hop is a site's lowest of its sort in r²SCAN, even where the defect would sooner ionise. A site has no value where none of that sort was converged, and may have none where its search suggests a lower one, so those that have one needn't be typical. Nor has it one in a method in which the hop is shallow, with a filled level at its start or a counted saddle over the conduction edge or within 0.3 eV of it. Of a site's hops that end with the same sort of bonds among anions, only the lowest counts, and none does where a lower way was left unjoined. Rates are from harmonic transition-state theory with quantum modes and no thermal expansion, times Skodje and Truhlar's tunnelling factor for a parabolic barrier. A prefactor is one saddle's rate divided by exp(−barrier/kT), so it includes the zero-point energy, which the barrier leaves out. Every method's rate has r²SCAN's prefactor, in which any other mode within 15 cm⁻¹ of zero counts as 15. Two sites that lead to one form and hop count once. The methods share their sites, so they can agree on a difference that is only the sites' scatter. At 14 sites of seven such defects in two compositions, r²SCAN's search was repeated with about twice the starts and paths. Two, of F and Cl in an O's place, found lower starts and hadn't ended. Of the others' 14 lowest barriers, eight stayed within 0.05 eV, and six fell, by 3 to 23%, so a lower hop is often missed. Converged again in cells four times as large, in r²SCAN at the lower cutoff, 13 barriers moved by 0.06 eV (root mean square; 4% of their mean), and one of them by about 20%. Another, which moves 26 atoms, didn't converge there. At the same structures, 94 r²SCAN barriers, none of them O₂'s, differed in VASP by 0.05 eV (root mean square; 4% of their mean), and the oxide ion's by 9%. Against the RPA at the same structures, 131 barriers of F, Cl, N₂ and the oxide ion differed by 8% in r²SCAN, 4% in HSE06, 5% in DD-PBE0 and 14% in HISS (root mean squares, over their mean of 1.3 eV). These defects' prefactors weren't tested, and nor was the harmonic approximation. We know of no measured barrier or rate that is surely this defect's, so these values are unchecked."], "members": [{"member": "cooled at 3 K/ps", "note": "Over 6 of 8 sites, with a standard error of about 2.45. Those that have it needn't be typical. At 6 of them, in some method and with electrons at the conduction edge, the defect may sooner change its charge.", "r²SCAN": 0.2, "HSE06": -0.6, "DD-PBE0": -0.7, "HISS": -1.5, "HSE06, relaxed": -0.6}, {"member": "cooled at 10 K/ps", "note": "Over 5 of 8 sites, with a standard error of about 2.71. Those that have it needn't be typical. At 5 of them, in some method and with electrons at the conduction edge, the defect may sooner change its charge.", "r²SCAN": -2.3, "HSE06": -3.5, "DD-PBE0": -3.6, "HISS": -4.1, "HSE06, relaxed": -3.3}, {"member": "cooled at 270 K/ps", "note": "Over 7 of 8 sites, with a standard error of about 4.35. At 7 of them, in some method and with electrons at the conduction edge, the defect may sooner change its charge.", "r²SCAN": 0.6, "HSE06": -0.1, "DD-PBE0": -0.2, "HISS": -0.5, "HSE06, relaxed": -0.1}], "agreement": {"margin": 6.15, "all methods": {"on_each_member's_sign": {"agree": 0, "disagree": 0, "too_close_to_tell": 3}, "on_each_pair's_order": {"agree": 0, "disagree": 0, "too_close_to_tell": 3}}, "HSE06 against r²SCAN": {"on_each_member's_sign": {"agree": 0, "disagree": 0, "too_close_to_tell": 3}, "on_each_pair's_order": {"agree": 0, "disagree": 0, "too_close_to_tell": 3}, "mean_difference": -0.9, "mean_absolute_difference_as_percent_of_the_mean_size": null, "mean_absolute_difference_in_changes_between_members_as_percent_of_their_mean_size": null}, "DD-PBE0 against r²SCAN": {"on_each_member's_sign": {"agree": 0, "disagree": 0, "too_close_to_tell": 3}, "on_each_pair's_order": {"agree": 0, "disagree": 0, "too_close_to_tell": 3}, "mean_difference": -1.0, "mean_absolute_difference_as_percent_of_the_mean_size": null, "mean_absolute_difference_in_changes_between_members_as_percent_of_their_mean_size": null}, "HISS against r²SCAN": {"on_each_member's_sign": {"agree": 0, "disagree": 0, "too_close_to_tell": 3}, "on_each_pair's_order": {"agree": 0, "disagree": 0, "too_close_to_tell": 3}, "mean_difference": -1.53, "mean_absolute_difference_as_percent_of_the_mean_size": null, "mean_absolute_difference_in_changes_between_members_as_percent_of_their_mean_size": null}, "HSE06, relaxed against r²SCAN": {"on_each_member's_sign": {"agree": 0, "disagree": 0, "too_close_to_tell": 3}, "on_each_pair's_order": {"agree": 0, "disagree": 0, "too_close_to_tell": 3}, "mean_difference": -0.833, "mean_absolute_difference_as_percent_of_the_mean_size": null, "mean_absolute_difference_in_changes_between_members_as_percent_of_their_mean_size": null}}}, {"quantity": "the mean over sites of the level (0/−2) from the conduction edge, in eV", "methods_and_checks": ["Plane-wave PAW DFT in our DFT code, in periodic amorphous cells of about 72 metal atoms that a learned potential quenched and r²SCAN relaxed. r²SCAN found the structures, and the hybrids are single points there. DD-PBE0 has 1/ε∞ of exact exchange, and HISS is a double range-separated hybrid. Each site is an O that was chosen beside its cell's widest void. \"HSE06, relaxed\" is no single point, but has each structure converged again in HSE06. At each charge DFT relaxed starting structures about the site. Where a first round of those gave a form of the wanted sort, with an even number of electrons, a learned potential proposed more. The lowest form of that sort was taken, which needn't be the lowest in the cell. Where hops were searched, it then settled, step by step, into any lower minimum that it reaches with its charge kept, either over less than 0.2 eV or, if that minimum is no hop away, by a way no higher than its lowest hop. The film wasn't annealed about it. The two added O stay bonded: as a molecule at 0, a superoxide at −1 and a peroxide at −2. Unlike other even forms, the molecule was relaxed with spin, as a triplet, and has to keep at least 1.4 of its spin of 2 on its own atoms. Two separate added O may lie lower, and so may the charge −4, as two oxide ions. The first starts lay within about 3.5 Å of the chosen O, and were followed wherever they relaxed to. No dispersion correction was added, which would lower a molecule's energy in the film. Its turning and rattling are treated as harmonic vibrations, which is crude in a wide void. A formation energy has the Fermi level at the same method's conduction edge, counts O from ½O₂ at rest, and has Kumagai and Oba's correction for a charge's images. A level (q/q′) is the Fermi level at which those charges' lowest forms tie. Unless they say otherwise, levels are counted from the same method's conduction edge in the perfect cell, with its atoms at rest, so a positive one is in the band. The valence edge is that cell's highest filled level, and a level under it means that the holes would rather be in the band. Two charges' forms may lie at different places, and what is calculated from both then includes the energy of that move. A site that has no such form, as one that traps nothing, has no value. Two sites that lead to one form count once. The methods share their sites, so they can agree on a difference that is only the sites' scatter. At 30 sites of ten such defects in three compositions, r²SCAN's search was repeated with up to twice the starts and other random shakes. Of their 55 forms, 51 kept their energy within 0.05 eV. The other four differed by 0.3 to 0.5 eV (20 to 35% of r²SCAN's mean gap), two each way, so a search can miss a lower form. In cells four times as large, relaxed again in r²SCAN at the lower cutoff and with no new search, 55 formation energies moved by 0.13 eV, and 39 levels by 0.12 (root mean squares; both about 9% of that gap). Those of charged added O, of two holes and of two trapped electrons moved by up to 0.5. At the same structures, 16 r²SCAN levels differed in VASP by 0.04 eV, and 47 formation energies by 0.08 (root mean squares; 3 and 6% of that gap). From each method's conduction edge, 27 two-electron levels of added O, and of N, F or Cl in an O's place, lay on average 0.60 eV higher in r²SCAN than in the RPA with G₀W₀'s edge, and 0.42 higher in HSE06 (20 and 14% of G₀W₀'s gap). DD-PBE0's and HISS's differed from the RPA's by 2 and 4% of it (root mean squares). No energy or level of this defect in an amorphous film was compared with a measurement, so those and their trends with composition are unchecked. We found no sound measured energy of a peroxide of In, Ga or Zn. In crystals, the enthalpies of making Li₂O₂, SrO₂ and BaO₂ from their metals' oxides and O₂ were compared with measured ones, at 298 K and with r²SCAN's harmonic modes. HSE06's were too high by 0.29 eV for each added O (a root mean square; 49% of their size), which misses our bar of 0.2 eV, DD-PBE0's by 49%, HISS's by 41% and r²SCAN's by 27%. HSE06's changes between metals were off by 17% of the measured changes, within our bar of 50%. HSE06's gap of amorphous InGaZnO₄ is 21% under measured ones, and DD-PBE0's and HISS's are 8 to 9% over."], "members": [{"member": "cooled at 3 K/ps", "note": "Over 8 of 8 sites, with a standard error of about 0.07. Hops were searched at 8 sites, which lets a form settle lower.", "r²SCAN": -0.33, "HSE06": -0.54, "DD-PBE0": -0.94, "HISS": -0.98, "HSE06, relaxed": -0.57}, {"member": "cooled at 10 K/ps", "note": "Over 7 of 8 sites, with a standard error of about 0.07. Hops were searched at 8 sites, which lets a form settle lower.", "r²SCAN": -0.4, "HSE06": -0.6, "DD-PBE0": -1.0, "HISS": -1.04, "HSE06, relaxed": -0.63}, {"member": "cooled at 270 K/ps", "note": "Over 7 of 8 sites, with a standard error of about 0.08. Hops were searched at 7 sites, which lets a form settle lower.", "r²SCAN": -0.37, "HSE06": -0.57, "DD-PBE0": -0.99, "HISS": -1.01, "HSE06, relaxed": -0.6}], "agreement": {"margin": 0.11, "all methods": {"on_each_member's_sign": {"agree": 3, "disagree": 0}, "on_each_pair's_order": {"agree": 0, "disagree": 0, "too_close_to_tell": 3}}, "HSE06 against r²SCAN": {"on_each_member's_sign": {"agree": 3, "disagree": 0}, "on_each_pair's_order": {"agree": 0, "disagree": 0, "too_close_to_tell": 3}, "mean_difference": -0.203, "mean_absolute_difference_as_percent_of_the_mean_size": 55.5, "mean_absolute_difference_in_changes_between_members_as_percent_of_their_mean_size": null}, "DD-PBE0 against r²SCAN": {"on_each_member's_sign": {"agree": 3, "disagree": 0}, "on_each_pair's_order": {"agree": 0, "disagree": 0, "too_close_to_tell": 3}, "mean_difference": -0.61, "mean_absolute_difference_as_percent_of_the_mean_size": 166.4, "mean_absolute_difference_in_changes_between_members_as_percent_of_their_mean_size": null}, "HISS against r²SCAN": {"on_each_member's_sign": {"agree": 3, "disagree": 0}, "on_each_pair's_order": {"agree": 0, "disagree": 0, "too_close_to_tell": 3}, "mean_difference": -0.643, "mean_absolute_difference_as_percent_of_the_mean_size": 175.5, "mean_absolute_difference_in_changes_between_members_as_percent_of_their_mean_size": null}, "HSE06, relaxed against r²SCAN": {"on_each_member's_sign": {"agree": 3, "disagree": 0}, "on_each_pair's_order": {"agree": 0, "disagree": 0, "too_close_to_tell": 3}, "mean_difference": -0.233, "mean_absolute_difference_as_percent_of_the_mean_size": 63.6, "mean_absolute_difference_in_changes_between_members_as_percent_of_their_mean_size": null}}}, {"quantity": "the mean over sites of the level (0/−1) from the conduction edge, in eV", "methods_and_checks": ["Plane-wave PAW DFT in our DFT code, in periodic amorphous cells of about 72 metal atoms that a learned potential quenched and r²SCAN relaxed. r²SCAN found the structures, and the hybrids are single points there. DD-PBE0 has 1/ε∞ of exact exchange, and HISS is a double range-separated hybrid. Each site is an O that was chosen beside its cell's widest void. \"HSE06, relaxed\" is no single point, but has each structure converged again in HSE06. At each charge DFT relaxed starting structures about the site. Where a first round of those gave a form of the wanted sort, with an even number of electrons, a learned potential proposed more. The lowest form of that sort was taken, which needn't be the lowest in the cell. Where hops were searched, it then settled, step by step, into any lower minimum that it reaches with its charge kept, either over less than 0.2 eV or, if that minimum is no hop away, by a way no higher than its lowest hop. The film wasn't annealed about it. The two added O stay bonded: as a molecule at 0, a superoxide at −1 and a peroxide at −2. Unlike other even forms, the molecule was relaxed with spin, as a triplet, and has to keep at least 1.4 of its spin of 2 on its own atoms. Two separate added O may lie lower, and so may the charge −4, as two oxide ions. The first starts lay within about 3.5 Å of the chosen O, and were followed wherever they relaxed to. No dispersion correction was added, which would lower a molecule's energy in the film. Its turning and rattling are treated as harmonic vibrations, which is crude in a wide void. A formation energy has the Fermi level at the same method's conduction edge, counts O from ½O₂ at rest, and has Kumagai and Oba's correction for a charge's images. A level (q/q′) is the Fermi level at which those charges' lowest forms tie. Unless they say otherwise, levels are counted from the same method's conduction edge in the perfect cell, with its atoms at rest, so a positive one is in the band. The valence edge is that cell's highest filled level, and a level under it means that the holes would rather be in the band. Two charges' forms may lie at different places, and what is calculated from both then includes the energy of that move. A site that has no such form, as one that traps nothing, has no value. Two sites that lead to one form count once. The methods share their sites, so they can agree on a difference that is only the sites' scatter. At 30 sites of ten such defects in three compositions, r²SCAN's search was repeated with up to twice the starts and other random shakes. Of their 55 forms, 51 kept their energy within 0.05 eV. The other four differed by 0.3 to 0.5 eV (20 to 35% of r²SCAN's mean gap), two each way, so a search can miss a lower form. In cells four times as large, relaxed again in r²SCAN at the lower cutoff and with no new search, 55 formation energies moved by 0.13 eV, and 39 levels by 0.12 (root mean squares; both about 9% of that gap). Those of charged added O, of two holes and of two trapped electrons moved by up to 0.5. At the same structures, 16 r²SCAN levels differed in VASP by 0.04 eV, and 47 formation energies by 0.08 (root mean squares; 3 and 6% of that gap). From each method's conduction edge, 27 two-electron levels of added O, and of N, F or Cl in an O's place, lay on average 0.60 eV higher in r²SCAN than in the RPA with G₀W₀'s edge, and 0.42 higher in HSE06 (20 and 14% of G₀W₀'s gap). DD-PBE0's and HISS's differed from the RPA's by 2 and 4% of it (root mean squares). No energy or level of this defect in an amorphous film was compared with a measurement, so those and their trends with composition are unchecked. We found no sound measured energy of a peroxide of In, Ga or Zn. In crystals, the enthalpies of making Li₂O₂, SrO₂ and BaO₂ from their metals' oxides and O₂ were compared with measured ones, at 298 K and with r²SCAN's harmonic modes. HSE06's were too high by 0.29 eV for each added O (a root mean square; 49% of their size), which misses our bar of 0.2 eV, DD-PBE0's by 49%, HISS's by 41% and r²SCAN's by 27%. HSE06's changes between metals were off by 17% of the measured changes, within our bar of 50%. HSE06's gap of amorphous InGaZnO₄ is 21% under measured ones, and DD-PBE0's and HISS's are 8 to 9% over."], "members": [{"member": "cooled at 3 K/ps", "note": "Over 8 of 8 sites, with a standard error of about 0.08. Hops were searched at 8 sites, which lets a form settle lower.", "r²SCAN": -0.43, "HSE06": -0.65, "DD-PBE0": -1.05, "HISS": -1.1, "HSE06, relaxed": -0.68}, {"member": "cooled at 10 K/ps", "note": "Over 7 of 8 sites, with a standard error of about 0.14. Hops were searched at 8 sites, which lets a form settle lower.", "r²SCAN": -0.55, "DD-PBE0": -1.18, "HISS": -1.24, "HSE06, relaxed": -0.79}, {"member": "cooled at 270 K/ps", "note": "Over 8 of 8 sites, with a standard error of about 0.09. Hops were searched at 7 sites, which lets a form settle lower.", "r²SCAN": -0.53, "DD-PBE0": -1.19, "HSE06, relaxed": -0.79}]}, {"quantity": "the mean over sites of the level (−1/−2) from the conduction edge, in eV", "methods_and_checks": ["Plane-wave PAW DFT in our DFT code, in periodic amorphous cells of about 72 metal atoms that a learned potential quenched and r²SCAN relaxed. r²SCAN found the structures, and the hybrids are single points there. DD-PBE0 has 1/ε∞ of exact exchange, and HISS is a double range-separated hybrid. Each site is an O that was chosen beside its cell's widest void. \"HSE06, relaxed\" is no single point, but has each structure converged again in HSE06. At each charge DFT relaxed starting structures about the site. Where a first round of those gave a form of the wanted sort, with an even number of electrons, a learned potential proposed more. The lowest form of that sort was taken, which needn't be the lowest in the cell. Where hops were searched, it then settled, step by step, into any lower minimum that it reaches with its charge kept, either over less than 0.2 eV or, if that minimum is no hop away, by a way no higher than its lowest hop. The film wasn't annealed about it. The two added O stay bonded: as a molecule at 0, a superoxide at −1 and a peroxide at −2. Unlike other even forms, the molecule was relaxed with spin, as a triplet, and has to keep at least 1.4 of its spin of 2 on its own atoms. Two separate added O may lie lower, and so may the charge −4, as two oxide ions. The first starts lay within about 3.5 Å of the chosen O, and were followed wherever they relaxed to. No dispersion correction was added, which would lower a molecule's energy in the film. Its turning and rattling are treated as harmonic vibrations, which is crude in a wide void. A formation energy has the Fermi level at the same method's conduction edge, counts O from ½O₂ at rest, and has Kumagai and Oba's correction for a charge's images. A level (q/q′) is the Fermi level at which those charges' lowest forms tie. Unless they say otherwise, levels are counted from the same method's conduction edge in the perfect cell, with its atoms at rest, so a positive one is in the band. The valence edge is that cell's highest filled level, and a level under it means that the holes would rather be in the band. Two charges' forms may lie at different places, and what is calculated from both then includes the energy of that move. A site that has no such form, as one that traps nothing, has no value. Two sites that lead to one form count once. The methods share their sites, so they can agree on a difference that is only the sites' scatter. At 30 sites of ten such defects in three compositions, r²SCAN's search was repeated with up to twice the starts and other random shakes. Of their 55 forms, 51 kept their energy within 0.05 eV. The other four differed by 0.3 to 0.5 eV (20 to 35% of r²SCAN's mean gap), two each way, so a search can miss a lower form. In cells four times as large, relaxed again in r²SCAN at the lower cutoff and with no new search, 55 formation energies moved by 0.13 eV, and 39 levels by 0.12 (root mean squares; both about 9% of that gap). Those of charged added O, of two holes and of two trapped electrons moved by up to 0.5. At the same structures, 16 r²SCAN levels differed in VASP by 0.04 eV, and 47 formation energies by 0.08 (root mean squares; 3 and 6% of that gap). From each method's conduction edge, 27 two-electron levels of added O, and of N, F or Cl in an O's place, lay on average 0.60 eV higher in r²SCAN than in the RPA with G₀W₀'s edge, and 0.42 higher in HSE06 (20 and 14% of G₀W₀'s gap). DD-PBE0's and HISS's differed from the RPA's by 2 and 4% of it (root mean squares). No energy or level of this defect in an amorphous film was compared with a measurement, so those and their trends with composition are unchecked. We found no sound measured energy of a peroxide of In, Ga or Zn. In crystals, the enthalpies of making Li₂O₂, SrO₂ and BaO₂ from their metals' oxides and O₂ were compared with measured ones, at 298 K and with r²SCAN's harmonic modes. HSE06's were too high by 0.29 eV for each added O (a root mean square; 49% of their size), which misses our bar of 0.2 eV, DD-PBE0's by 49%, HISS's by 41% and r²SCAN's by 27%. HSE06's changes between metals were off by 17% of the measured changes, within our bar of 50%. HSE06's gap of amorphous InGaZnO₄ is 21% under measured ones, and DD-PBE0's and HISS's are 8 to 9% over."], "members": [{"member": "cooled at 3 K/ps", "note": "Over 8 of 8 sites, with a standard error of about 0.08. Hops were searched at 8 sites, which lets a form settle lower.", "r²SCAN": -0.23, "HSE06": -0.43, "DD-PBE0": -0.83, "HISS": -0.86}, {"member": "cooled at 10 K/ps", "note": "Over 8 of 8 sites, with a standard error of about 0.07. Hops were searched at 8 sites, which lets a form settle lower.", "r²SCAN": -0.24, "HSE06": -0.42, "DD-PBE0": -0.81, "HISS": -0.82}, {"member": "cooled at 270 K/ps", "note": "Over 7 of 8 sites, with a standard error of about 0.11. Hops were searched at 7 sites, which lets a form settle lower.", "r²SCAN": -0.19, "HSE06": -0.36, "HSE06, relaxed": -0.4}]}, {"quantity": "the mean over sites of the correlation energy U, which is the second electron's level less the first's, in eV", "methods_and_checks": ["Plane-wave PAW DFT in our DFT code, in periodic amorphous cells of about 72 metal atoms that a learned potential quenched and r²SCAN relaxed. r²SCAN found the structures, and the hybrids are single points there. DD-PBE0 has 1/ε∞ of exact exchange, and HISS is a double range-separated hybrid. Each site is an O that was chosen beside its cell's widest void. \"HSE06, relaxed\" is no single point, but has each structure converged again in HSE06. At each charge DFT relaxed starting structures about the site. Where a first round of those gave a form of the wanted sort, with an even number of electrons, a learned potential proposed more. The lowest form of that sort was taken, which needn't be the lowest in the cell. Where hops were searched, it then settled, step by step, into any lower minimum that it reaches with its charge kept, either over less than 0.2 eV or, if that minimum is no hop away, by a way no higher than its lowest hop. The film wasn't annealed about it. The two added O stay bonded: as a molecule at 0, a superoxide at −1 and a peroxide at −2. Unlike other even forms, the molecule was relaxed with spin, as a triplet, and has to keep at least 1.4 of its spin of 2 on its own atoms. Two separate added O may lie lower, and so may the charge −4, as two oxide ions. The first starts lay within about 3.5 Å of the chosen O, and were followed wherever they relaxed to. No dispersion correction was added, which would lower a molecule's energy in the film. Its turning and rattling are treated as harmonic vibrations, which is crude in a wide void. A formation energy has the Fermi level at the same method's conduction edge, counts O from ½O₂ at rest, and has Kumagai and Oba's correction for a charge's images. A level (q/q′) is the Fermi level at which those charges' lowest forms tie. Unless they say otherwise, levels are counted from the same method's conduction edge in the perfect cell, with its atoms at rest, so a positive one is in the band. The valence edge is that cell's highest filled level, and a level under it means that the holes would rather be in the band. Two charges' forms may lie at different places, and what is calculated from both then includes the energy of that move. A site that has no such form, as one that traps nothing, has no value. Two sites that lead to one form count once. The methods share their sites, so they can agree on a difference that is only the sites' scatter. At 30 sites of ten such defects in three compositions, r²SCAN's search was repeated with up to twice the starts and other random shakes. Of their 55 forms, 51 kept their energy within 0.05 eV. The other four differed by 0.3 to 0.5 eV (20 to 35% of r²SCAN's mean gap), two each way, so a search can miss a lower form. In cells four times as large, relaxed again in r²SCAN at the lower cutoff and with no new search, 55 formation energies moved by 0.13 eV, and 39 levels by 0.12 (root mean squares; both about 9% of that gap). Those of charged added O, of two holes and of two trapped electrons moved by up to 0.5. At the same structures, 16 r²SCAN levels differed in VASP by 0.04 eV, and 47 formation energies by 0.08 (root mean squares; 3 and 6% of that gap). From each method's conduction edge, 27 two-electron levels of added O, and of N, F or Cl in an O's place, lay on average 0.60 eV higher in r²SCAN than in the RPA with G₀W₀'s edge, and 0.42 higher in HSE06 (20 and 14% of G₀W₀'s gap). DD-PBE0's and HISS's differed from the RPA's by 2 and 4% of it (root mean squares). No energy or level of this defect in an amorphous film was compared with a measurement, so those and their trends with composition are unchecked. We found no sound measured energy of a peroxide of In, Ga or Zn. In crystals, the enthalpies of making Li₂O₂, SrO₂ and BaO₂ from their metals' oxides and O₂ were compared with measured ones, at 298 K and with r²SCAN's harmonic modes. HSE06's were too high by 0.29 eV for each added O (a root mean square; 49% of their size), which misses our bar of 0.2 eV, DD-PBE0's by 49%, HISS's by 41% and r²SCAN's by 27%. HSE06's changes between metals were off by 17% of the measured changes, within our bar of 50%. HSE06's gap of amorphous InGaZnO₄ is 21% under measured ones, and DD-PBE0's and HISS's are 8 to 9% over."], "members": [{"member": "cooled at 3 K/ps", "note": "Over 8 of 8 sites, with a standard error of about 0.09. Hops were searched at 8 sites, which lets a form settle lower.", "r²SCAN": 0.2, "HISS": 0.24}, {"member": "cooled at 10 K/ps", "note": "Over 8 of 8 sites, with a standard error of about 0.17. Hops were searched at 8 sites, which lets a form settle lower.", "r²SCAN": 0.32, "HSE06": 0.37, "DD-PBE0": 0.38, "HISS": 0.44}, {"member": "cooled at 270 K/ps", "note": "Over 7 of 8 sites, with a standard error of about 0.15. Hops were searched at 7 sites, which lets a form settle lower.", "r²SCAN": 0.36, "HSE06": 0.43, "HISS": 0.54, "HSE06, relaxed": 0.41}]}, {"quantity": "the mean over sites of the formation energy at charge 0, in eV", "methods_and_checks": ["Plane-wave PAW DFT in our DFT code, in periodic amorphous cells of about 72 metal atoms that a learned potential quenched and r²SCAN relaxed. r²SCAN found the structures, and the hybrids are single points there. DD-PBE0 has 1/ε∞ of exact exchange, and HISS is a double range-separated hybrid. Each site is an O that was chosen beside its cell's widest void. \"HSE06, relaxed\" is no single point, but has each structure converged again in HSE06. At each charge DFT relaxed starting structures about the site. Where a first round of those gave a form of the wanted sort, with an even number of electrons, a learned potential proposed more. The lowest form of that sort was taken, which needn't be the lowest in the cell. Where hops were searched, it then settled, step by step, into any lower minimum that it reaches with its charge kept, either over less than 0.2 eV or, if that minimum is no hop away, by a way no higher than its lowest hop. The film wasn't annealed about it. The two added O stay bonded: as a molecule at 0, a superoxide at −1 and a peroxide at −2. Unlike other even forms, the molecule was relaxed with spin, as a triplet, and has to keep at least 1.4 of its spin of 2 on its own atoms. Two separate added O may lie lower, and so may the charge −4, as two oxide ions. The first starts lay within about 3.5 Å of the chosen O, and were followed wherever they relaxed to. No dispersion correction was added, which would lower a molecule's energy in the film. Its turning and rattling are treated as harmonic vibrations, which is crude in a wide void. A formation energy has the Fermi level at the same method's conduction edge, counts O from ½O₂ at rest, and has Kumagai and Oba's correction for a charge's images. A level (q/q′) is the Fermi level at which those charges' lowest forms tie. Unless they say otherwise, levels are counted from the same method's conduction edge in the perfect cell, with its atoms at rest, so a positive one is in the band. The valence edge is that cell's highest filled level, and a level under it means that the holes would rather be in the band. Two charges' forms may lie at different places, and what is calculated from both then includes the energy of that move. A site that has no such form, as one that traps nothing, has no value. Two sites that lead to one form count once. The methods share their sites, so they can agree on a difference that is only the sites' scatter. At 30 sites of ten such defects in three compositions, r²SCAN's search was repeated with up to twice the starts and other random shakes. Of their 55 forms, 51 kept their energy within 0.05 eV. The other four differed by 0.3 to 0.5 eV (20 to 35% of r²SCAN's mean gap), two each way, so a search can miss a lower form. In cells four times as large, relaxed again in r²SCAN at the lower cutoff and with no new search, 55 formation energies moved by 0.13 eV, and 39 levels by 0.12 (root mean squares; both about 9% of that gap). Those of charged added O, of two holes and of two trapped electrons moved by up to 0.5. At the same structures, 16 r²SCAN levels differed in VASP by 0.04 eV, and 47 formation energies by 0.08 (root mean squares; 3 and 6% of that gap). From each method's conduction edge, 27 two-electron levels of added O, and of N, F or Cl in an O's place, lay on average 0.60 eV higher in r²SCAN than in the RPA with G₀W₀'s edge, and 0.42 higher in HSE06 (20 and 14% of G₀W₀'s gap). DD-PBE0's and HISS's differed from the RPA's by 2 and 4% of it (root mean squares). No energy or level of this defect in an amorphous film was compared with a measurement, so those and their trends with composition are unchecked. We found no sound measured energy of a peroxide of In, Ga or Zn. In crystals, the enthalpies of making Li₂O₂, SrO₂ and BaO₂ from their metals' oxides and O₂ were compared with measured ones, at 298 K and with r²SCAN's harmonic modes. HSE06's were too high by 0.29 eV for each added O (a root mean square; 49% of their size), which misses our bar of 0.2 eV, DD-PBE0's by 49%, HISS's by 41% and r²SCAN's by 27%. HSE06's changes between metals were off by 17% of the measured changes, within our bar of 50%. HSE06's gap of amorphous InGaZnO₄ is 21% under measured ones, and DD-PBE0's and HISS's are 8 to 9% over."], "members": [{"member": "cooled at 3 K/ps", "note": "Over 8 of 8 sites, with a standard error of about 0.07. Hops were searched at 8 sites, which lets a form settle lower.", "HSE06": 1.15, "DD-PBE0": 1.12, "HISS": 1.02, "HSE06, relaxed": 1.13}, {"member": "cooled at 10 K/ps", "note": "Over 8 of 8 sites, with a standard error of about 0.15. Hops were searched at 8 sites, which lets a form settle lower.", "r²SCAN": 0.59, "HSE06": 1.03, "DD-PBE0": 1.01, "HISS": 0.94, "HSE06, relaxed": 1.01}, {"member": "cooled at 270 K/ps", "note": "Over 8 of 8 sites, with a standard error of about 0.13. Hops were searched at 7 sites, which lets a form settle lower."}]}, {"quantity": "the mean over sites of the formation energy at charge −1, in eV", "methods_and_checks": ["Plane-wave PAW DFT in our DFT code, in periodic amorphous cells of about 72 metal atoms that a learned potential quenched and r²SCAN relaxed. r²SCAN found the structures, and the hybrids are single points there. DD-PBE0 has 1/ε∞ of exact exchange, and HISS is a double range-separated hybrid. Each site is an O that was chosen beside its cell's widest void. \"HSE06, relaxed\" is no single point, but has each structure converged again in HSE06. At each charge DFT relaxed starting structures about the site. Where a first round of those gave a form of the wanted sort, with an even number of electrons, a learned potential proposed more. The lowest form of that sort was taken, which needn't be the lowest in the cell. Where hops were searched, it then settled, step by step, into any lower minimum that it reaches with its charge kept, either over less than 0.2 eV or, if that minimum is no hop away, by a way no higher than its lowest hop. The film wasn't annealed about it. The two added O stay bonded: as a molecule at 0, a superoxide at −1 and a peroxide at −2. Unlike other even forms, the molecule was relaxed with spin, as a triplet, and has to keep at least 1.4 of its spin of 2 on its own atoms. Two separate added O may lie lower, and so may the charge −4, as two oxide ions. The first starts lay within about 3.5 Å of the chosen O, and were followed wherever they relaxed to. No dispersion correction was added, which would lower a molecule's energy in the film. Its turning and rattling are treated as harmonic vibrations, which is crude in a wide void. A formation energy has the Fermi level at the same method's conduction edge, counts O from ½O₂ at rest, and has Kumagai and Oba's correction for a charge's images. A level (q/q′) is the Fermi level at which those charges' lowest forms tie. Unless they say otherwise, levels are counted from the same method's conduction edge in the perfect cell, with its atoms at rest, so a positive one is in the band. The valence edge is that cell's highest filled level, and a level under it means that the holes would rather be in the band. Two charges' forms may lie at different places, and what is calculated from both then includes the energy of that move. A site that has no such form, as one that traps nothing, has no value. Two sites that lead to one form count once. The methods share their sites, so they can agree on a difference that is only the sites' scatter. At 30 sites of ten such defects in three compositions, r²SCAN's search was repeated with up to twice the starts and other random shakes. Of their 55 forms, 51 kept their energy within 0.05 eV. The other four differed by 0.3 to 0.5 eV (20 to 35% of r²SCAN's mean gap), two each way, so a search can miss a lower form. In cells four times as large, relaxed again in r²SCAN at the lower cutoff and with no new search, 55 formation energies moved by 0.13 eV, and 39 levels by 0.12 (root mean squares; both about 9% of that gap). Those of charged added O, of two holes and of two trapped electrons moved by up to 0.5. At the same structures, 16 r²SCAN levels differed in VASP by 0.04 eV, and 47 formation energies by 0.08 (root mean squares; 3 and 6% of that gap). From each method's conduction edge, 27 two-electron levels of added O, and of N, F or Cl in an O's place, lay on average 0.60 eV higher in r²SCAN than in the RPA with G₀W₀'s edge, and 0.42 higher in HSE06 (20 and 14% of G₀W₀'s gap). DD-PBE0's and HISS's differed from the RPA's by 2 and 4% of it (root mean squares). No energy or level of this defect in an amorphous film was compared with a measurement, so those and their trends with composition are unchecked. We found no sound measured energy of a peroxide of In, Ga or Zn. In crystals, the enthalpies of making Li₂O₂, SrO₂ and BaO₂ from their metals' oxides and O₂ were compared with measured ones, at 298 K and with r²SCAN's harmonic modes. HSE06's were too high by 0.29 eV for each added O (a root mean square; 49% of their size), which misses our bar of 0.2 eV, DD-PBE0's by 49%, HISS's by 41% and r²SCAN's by 27%. HSE06's changes between metals were off by 17% of the measured changes, within our bar of 50%. HSE06's gap of amorphous InGaZnO₄ is 21% under measured ones, and DD-PBE0's and HISS's are 8 to 9% over."], "members": [{"member": "cooled at 3 K/ps", "note": "Over 8 of 8 sites, with a standard error of about 0.07. Hops were searched at 8 sites, which lets a form settle lower.", "r²SCAN": 0.26, "DD-PBE0": 0.06, "HISS": -0.08}, {"member": "cooled at 10 K/ps", "note": "Over 7 of 8 sites, with a standard error of about 0.11. Hops were searched at 8 sites, which lets a form settle lower.", "r²SCAN": 0.01, "HISS": -0.36, "HSE06, relaxed": 0.18}, {"member": "cooled at 270 K/ps", "note": "Over 8 of 8 sites, with a standard error of about 0.10. Hops were searched at 7 sites, which lets a form settle lower.", "HSE06": -0.01, "HSE06, relaxed": -0.05}]}, {"quantity": "the mean over sites of the formation energy at charge −2, in eV", "methods_and_checks": ["Plane-wave PAW DFT in our DFT code, in periodic amorphous cells of about 72 metal atoms that a learned potential quenched and r²SCAN relaxed. r²SCAN found the structures, and the hybrids are single points there. DD-PBE0 has 1/ε∞ of exact exchange, and HISS is a double range-separated hybrid. Each site is an O that was chosen beside its cell's widest void. \"HSE06, relaxed\" is no single point, but has each structure converged again in HSE06. At each charge DFT relaxed starting structures about the site. Where a first round of those gave a form of the wanted sort, with an even number of electrons, a learned potential proposed more. The lowest form of that sort was taken, which needn't be the lowest in the cell. Where hops were searched, it then settled, step by step, into any lower minimum that it reaches with its charge kept, either over less than 0.2 eV or, if that minimum is no hop away, by a way no higher than its lowest hop. The film wasn't annealed about it. The two added O stay bonded: as a molecule at 0, a superoxide at −1 and a peroxide at −2. Unlike other even forms, the molecule was relaxed with spin, as a triplet, and has to keep at least 1.4 of its spin of 2 on its own atoms. Two separate added O may lie lower, and so may the charge −4, as two oxide ions. The first starts lay within about 3.5 Å of the chosen O, and were followed wherever they relaxed to. No dispersion correction was added, which would lower a molecule's energy in the film. Its turning and rattling are treated as harmonic vibrations, which is crude in a wide void. A formation energy has the Fermi level at the same method's conduction edge, counts O from ½O₂ at rest, and has Kumagai and Oba's correction for a charge's images. A level (q/q′) is the Fermi level at which those charges' lowest forms tie. Unless they say otherwise, levels are counted from the same method's conduction edge in the perfect cell, with its atoms at rest, so a positive one is in the band. The valence edge is that cell's highest filled level, and a level under it means that the holes would rather be in the band. Two charges' forms may lie at different places, and what is calculated from both then includes the energy of that move. A site that has no such form, as one that traps nothing, has no value. Two sites that lead to one form count once. The methods share their sites, so they can agree on a difference that is only the sites' scatter. At 30 sites of ten such defects in three compositions, r²SCAN's search was repeated with up to twice the starts and other random shakes. Of their 55 forms, 51 kept their energy within 0.05 eV. The other four differed by 0.3 to 0.5 eV (20 to 35% of r²SCAN's mean gap), two each way, so a search can miss a lower form. In cells four times as large, relaxed again in r²SCAN at the lower cutoff and with no new search, 55 formation energies moved by 0.13 eV, and 39 levels by 0.12 (root mean squares; both about 9% of that gap). Those of charged added O, of two holes and of two trapped electrons moved by up to 0.5. At the same structures, 16 r²SCAN levels differed in VASP by 0.04 eV, and 47 formation energies by 0.08 (root mean squares; 3 and 6% of that gap). From each method's conduction edge, 27 two-electron levels of added O, and of N, F or Cl in an O's place, lay on average 0.60 eV higher in r²SCAN than in the RPA with G₀W₀'s edge, and 0.42 higher in HSE06 (20 and 14% of G₀W₀'s gap). DD-PBE0's and HISS's differed from the RPA's by 2 and 4% of it (root mean squares). No energy or level of this defect in an amorphous film was compared with a measurement, so those and their trends with composition are unchecked. We found no sound measured energy of a peroxide of In, Ga or Zn. In crystals, the enthalpies of making Li₂O₂, SrO₂ and BaO₂ from their metals' oxides and O₂ were compared with measured ones, at 298 K and with r²SCAN's harmonic modes. HSE06's were too high by 0.29 eV for each added O (a root mean square; 49% of their size), which misses our bar of 0.2 eV, DD-PBE0's by 49%, HISS's by 41% and r²SCAN's by 27%. HSE06's changes between metals were off by 17% of the measured changes, within our bar of 50%. HSE06's gap of amorphous InGaZnO₄ is 21% under measured ones, and DD-PBE0's and HISS's are 8 to 9% over."], "members": [{"member": "cooled at 3 K/ps", "note": "Over 8 of 8 sites, with a standard error of about 0.11. Hops were searched at 8 sites, which lets a form settle lower.", "r²SCAN": 0.03, "HSE06": 0.06, "DD-PBE0": -0.77, "HISS": -0.94, "HSE06, relaxed": -0.02}, {"member": "cooled at 10 K/ps", "note": "Over 7 of 8 sites, with a standard error of about 0.12. Hops were searched at 8 sites, which lets a form settle lower.", "r²SCAN": -0.24, "HSE06": -0.19, "DD-PBE0": -1.03, "HISS": -1.16, "HSE06, relaxed": -0.28}, {"member": "cooled at 270 K/ps", "note": "Over 7 of 8 sites, with a standard error of about 0.14. Hops were searched at 7 sites, which lets a form settle lower.", "HSE06": -0.4}]}]}